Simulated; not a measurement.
{"formula": "Rb3ZnH5", "space_group": "I4/mcm", "property": "phonon spectrum", "method": {"name": "harmonic phonons by finite displacements in r²SCAN", "program": "The DFT code for the forces and phonopy 4.13 for the interpolation, with our own scripts for the force constants and sums", "known_error": "In our tests of r²SCAN on insulators without moments, the highest optical frequency at Γ, without any longitudinal shift, was typically 1.3% from the measured one (91 crystals) and the entropy at 298 K 1.2% (62), with nine in ten within about 6 and 4%, but one soft polar mode was 30% too low."}, "notes": ["The force constants are from frozen waves at 4 distinct wavevectors, on a superlattice that is at least 15 Å across.", "The LO–TO splitting is from Born charges and ε∞ found by perturbation theory with r²SCAN.", "The sums over the modes are given whether or not the crystal survives to each temperature, and leave out anharmonicity and thermal expansion.", "An instability between the calculated wavevectors could be missed, as could a weak one to a uniform strain.", "The Debye temperature is that of a Debye spectrum with the same mean frequency, and can lie far from the usual one, which rests on the sound waves.", "The dispersion's lines are in the reciprocal axes of the conventional cell, and run from Γ up to the wave that doubles the primitive cell. A point with * is interpolated, which is least sure for the lowest branches, and can make a real mode imaginary. At ζ = 0 the longitudinal modes have their shift for that direction.", "Wavevectors q are in the reciprocal axes of the conventional cell.", "The remaining notes are on the crystal's structure and ground state.", "The gap in r²SCAN is typically 20 to 30% too narrow, by our tests."], "structure": {"cell": {"a": 7.833, "c": 11.616}, "sites": [["Rb", "4a", 0, 0, 0.25], ["Rb", "8h", 0.1787, 0.6787, 0], ["Zn", "4b", 0, 0.5, 0.25], ["H", "4c", 0, 0, 0], ["H", "16l", 0.1201, 0.6201, 0.334]], "relaxed_in": "r²SCAN", "starting_structure": "a calculated one from the Materials Project"}, "values": {"has_imaginary_modes": false, "highest_frequency_cm-1": 1549, "optical_frequencies_at_gamma_cm-1": [29, 29, 50, 50, 60, 60, 65, 67, 69, 72, 77, 82, 82, 82, 98, 98, 99, 99, 102, 110, 119, 289, 289, 305, 319, 333, 333, 567, 593, 593, 620, 642, 642, 642, 653, 664, 664, 693, 693, 700, 701, 740, 747, 1456, 1456, 1457, 1457, 1465, 1472, 1537, 1541], "frequencies_at_zone_boundary_cm-1": {"q = (1/2, 0, 1/2)": [35, 35, 41, 41, 50, 50, 56, 56, 63, 63, 72, 72, 75, 75, 79, 79, 94, 94, 96, 96, 101, 101, 114, 114, 311, 311, 313, 313, 323, 323, 604, 604, 615, 615, 623, 623, 656, 656, 682, 682, 707, 707, 727, 727, 743, 743, 1452, 1452, 1467, 1467, 1483, 1483, 1542, 1542], "q = (1/2, 1/2, 0)": [37, 39, 47, 47, 48, 48, 52, 56, 65, 68, 69, 74, 74, 79, 79, 83, 85, 87, 92, 99, 103, 109, 109, 116, 269, 295, 306, 315, 339, 361, 580, 602, 613, 615, 618, 620, 633, 633, 697, 702, 707, 713, 729, 740, 741, 745, 1446, 1459, 1459, 1466, 1483, 1485, 1540, 1545], "q = (0, 0, 1)": [44, 44, 47, 47, 50, 50, 58, 59, 59, 67, 68, 68, 79, 81, 82, 82, 88, 88, 95, 95, 95, 96, 108, 121, 277, 277, 301, 315, 348, 348, 590, 610, 610, 627, 627, 627, 634, 634, 684, 699, 711, 712, 722, 735, 735, 759, 1446, 1446, 1466, 1473, 1473, 1509, 1539, 1549]}, "dispersion_cm-1": {"(ζ, 0, 0)": {"ζ = 0": [0, 0, 0, 29, 29, 50, 54, 60, 60, 65, 67, 69, 72, 77, 82, 82, 82, 98, 99, 99, 102, 110, 117, 119, 289, 289, 305, 319, 333, 333, 567, 593, 620, 636, 642, 642, 653, 664, 664, 693, 693, 700, 701, 740, 747, 754, 1456, 1456, 1457, 1465, 1472, 1496, 1537, 1541], "ζ = 1/2*": [36, 37, 39, 40, 47, 53, 57, 57, 59, 62, 67, 74, 77, 78, 78, 80, 92, 93, 94, 94, 98, 108, 109, 117, 305, 311, 311, 312, 325, 327, 581, 610, 615, 618, 620, 630, 652, 652, 684, 692, 708, 710, 716, 728, 748, 748, 1448, 1454, 1466, 1467, 1483, 1485, 1541, 1544], "ζ = 1": [44, 44, 47, 47, 50, 50, 58, 59, 59, 67, 68, 68, 79, 81, 82, 82, 88, 88, 95, 95, 95, 96, 108, 121, 277, 277, 301, 315, 348, 348, 590, 610, 610, 627, 627, 627, 634, 634, 684, 699, 711, 712, 722, 735, 735, 759, 1446, 1446, 1466, 1473, 1473, 1509, 1539, 1549]}, "(ζ, ζ, 0)": {"ζ = 0": [0, 0, 0, 29, 29, 50, 54, 60, 60, 65, 67, 69, 72, 77, 82, 82, 82, 98, 99, 99, 102, 110, 117, 119, 289, 289, 305, 319, 333, 333, 567, 593, 620, 636, 642, 642, 653, 664, 664, 693, 693, 700, 701, 740, 747, 754, 1456, 1456, 1457, 1465, 1472, 1496, 1537, 1541], "ζ = 1/4*": [22, 28, 34, 35, 44, 50, 56, 57, 58, 67, 69, 71, 75, 76, 79, 81, 89, 94, 94, 99, 102, 109, 113, 117, 291, 305, 309, 314, 327, 337, 574, 597, 618, 620, 628, 633, 648, 660, 680, 687, 704, 708, 715, 737, 745, 751, 1450, 1458, 1458, 1466, 1474, 1494, 1541, 1541], "ζ = 1/2": [37, 39, 47, 47, 48, 48, 52, 56, 65, 68, 69, 74, 74, 79, 79, 83, 85, 87, 92, 99, 103, 109, 109, 116, 269, 295, 306, 315, 339, 361, 580, 602, 613, 615, 618, 620, 633, 633, 697, 702, 707, 713, 729, 740, 741, 745, 1446, 1459, 1459, 1466, 1483, 1485, 1540, 1545]}, "(0, 0, ζ)": {"ζ = 0": [0, 0, 0, 29, 29, 50, 50, 60, 60, 65, 67, 69, 72, 77, 82, 82, 82, 98, 98, 99, 99, 102, 119, 131, 289, 289, 305, 319, 333, 333, 593, 593, 610, 642, 642, 642, 653, 664, 664, 693, 693, 700, 701, 740, 745, 747, 1456, 1456, 1457, 1457, 1472, 1509, 1537, 1541], "ζ = 1/2*": [27, 27, 39, 39, 46, 51, 51, 59, 59, 60, 68, 69, 70, 81, 81, 87, 88, 94, 94, 98, 98, 98, 115, 126, 282, 282, 310, 313, 341, 341, 601, 601, 619, 633, 633, 640, 645, 648, 648, 700, 706, 718, 718, 727, 732, 754, 1449, 1449, 1466, 1466, 1469, 1509, 1537, 1544], "ζ = 1": [44, 44, 47, 47, 50, 50, 58, 59, 59, 67, 68, 68, 79, 81, 82, 82, 88, 88, 95, 95, 95, 96, 108, 121, 277, 277, 301, 315, 348, 348, 590, 610, 610, 627, 627, 627, 634, 634, 684, 699, 711, 712, 722, 735, 735, 759, 1446, 1446, 1466, 1473, 1473, 1509, 1539, 1549]}}, "density_of_states": {"bin_width_cm-1": 100, "percent_of_modes": [38, 7, 2, 9, 0, 2, 16, 12, 0, 0, 0, 0, 0, 0, 11, 4]}, "mean_frequency_cm-1": 486, "mean_frequency_by_element_cm-1": {"Rb": 67, "Zn": 123, "H": 809}, "debye_temperature_of_the_mean_frequency_K": 932, "widest_gap_cm-1": 687, "branch_groups": [{"branches": 24, "range_cm-1": [0, 131], "kinetic_energy_percent": {"Rb": 75, "Zn": 24}}, {"branches": 6, "range_cm-1": [269, 361], "kinetic_energy_percent": {"H": 99}}, {"branches": 16, "range_cm-1": [567, 759], "kinetic_energy_percent": {"H": 99}}, {"branches": 6, "range_cm-1": [1446, 1509], "kinetic_energy_percent": {"H": 99}}, {"branches": 2, "range_cm-1": [1537, 1549], "kinetic_energy_percent": {"H": 100}}], "zero_point_energy_meV_per_atom": 90.3, "vibrational_free_energy_meV_per_atom": {"50 K": 89, "100 K": 85, "200 K": 67, "298 K": 43, "600 K": -63, "1000 K": -253}, "vibrational_entropy_J_per_K_mol_atoms": {"50 K": 5.6, "100 K": 12.0, "200 K": 20.5, "298 K": 26.7, "600 K": 40.0, "1000 K": 51.3}, "isochoric_heat_capacity_J_per_K_mol_atoms": {"50 K": 7.8, "100 K": 10.7, "200 K": 14.1, "298 K": 16.7, "600 K": 21.1, "1000 K": 23.2}, "isochoric_specific_heat_at_298_K_J_per_g_K": 0.46, "mean_on_site_force_constant_N_per_m": {"Rb": 27, "Zn": 166, "H": 50}, "rms_displacement_along_one_axis_at_298_K_Å": {"Rb": 0.171, "Zn": 0.142, "H": 0.225}, "rms_displacement_along_one_axis_at_0_K_Å": {"Rb": 0.058, "Zn": 0.055, "H": 0.17}, "rms_displacement_by_axis_at_298_K_Å": {"Rb": {"c": 0.167, "perpendicular to c": 0.173}, "Zn": {"c": 0.129, "perpendicular to c": 0.148}, "H": {"c": 0.221, "perpendicular to c": 0.227}}}, "ground_state": {"method": "r²SCAN", "program": "dft", "energy_above_hull_meV_per_atom": 0, "magnetic_order": "none"}, "notes_on_the_results": {"notes": ["The optical frequencies at Γ are without the shift of the longitudinal modes, which takes none above the highest.", "The zone's boundary is listed only where a wave doubles the cell. The softest mode there has 88% of its kinetic energy on Rb and 11% on Zn. Rb moves furthest."]}, "run_times": {"this_property": ["r²SCAN single point, 13 runs (18 atoms, 32 k-points): 11 to 21 s each on 4 vCPUs (AMD EPYC), summing to 4.1 min.", "r²SCAN single point, 29 runs (36 atoms, 16 k-points): 10 to 16 s each on 16 vCPUs (AMD EPYC), summing to 5.6 min.", "r²SCAN DFPT permittivity and Born charges with their ground state (18 atoms, 3×3×3 k-mesh, further k-points of its own for the field's response): 10 s on 16 vCPUs (AMD EPYC).", "phonopy, phonon spectrum and thermal properties from given force constants (18 atoms): 4 s on 4 vCPUs (AMD EPYC).", "phonopy, phonon density of states from given force constants (18 atoms): 2 s on 4 vCPUs (AMD EPYC).", "phonopy, phonon dispersion from given force constants (18 atoms): 2 s on 4 vCPUs (AMD EPYC).", "Together these used 1.8 vCPU-hours."]}}